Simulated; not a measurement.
{"formula": "KNbO3", "space_group": "Pm-3m", "property": "the elastic constants, and the bulk, shear and Young's moduli", "method": {"name": "small strains, starting from the crystal as relaxed in revTPSS", "program": "VASP 6.6.1", "run_in": "revTPSS", "as_run": ["VASP strained the relaxed crystal, in revTPSS."], "in_general": "The cell is strained slightly along each independent direction, its atoms are relaxed, and the elastic constants are read from the stresses, in the ground state's own method and magnetic order. The moduli are Hill's means for a dense polycrystal at 0 K. They say how a perfect crystal gives at first, and nothing of when it yields or breaks. Our DFT code, VASP or ABINIT gives the forces and stresses, and our own scripts fit the constants to them. Outside our DFT code they also relax the atoms, and they correct VASP's stress for its cutoff."}, "notes": ["VASP strained the relaxed crystal, in revTPSS."], "structure": {"cell": {"a": 4.011}, "sites": [["K", "1a", 0, 0, 0], ["Nb", "1b", 0.5, 0.5, 0.5], ["O", "3c", 0, 0.5, 0.5]], "relaxed_in": "revTPSS", "starting_structure": "a calculated one from the Materials Project"}, "values": {"bulk_modulus_in_GPa": 184, "shear_modulus_in_GPa": 118, "Young's_modulus_in_GPa": 292}, "notes_on_the_results": {"notes": ["Elastic constants in GPa (atoms relaxed under strains of about 1%): C₁₁ = 405, C₁₂ = 72.9, C₄₄ = 94.1.", "A polycrystal, by Hill's mean: bulk modulus 184 GPa, shear modulus 118 GPa, Young's modulus 292 GPa, Poisson's ratio 0.23."]}, "run_times": {"this_calculation": ["The learned potential PET-OMat, finite-difference Hessian to precondition DFT's relaxation, 2 runs (5 atoms): 1 s each on 4 vCPUs (Intel Xeon).", "VASP, revTPSS relaxation in a fixed cell for the elastic constants, 2 runs (5 atoms, 7×7×7 k-mesh, 1 step): 53 to 58 s each on 4 vCPUs (AMD EPYC).", "Together these used 7.5 vCPU-minutes."]}}